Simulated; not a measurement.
{"formula": "Bi3InSe6", "space_group": "R3m", "property": "surface energy and band edges", "of": {"face": "(0 0 0 1)", "terminations": ["Se, with In at 1.27 Å beneath it as cut", "Se, with Bi at 1.57 Å, Se at 3.54 Å, Bi at 5.48 Å, Se at 7.06 Å and Se at 9.88 Å beneath it as cut"]}, "method": {"name": "r²SCAN+rVV10 on a slab", "program": "dft"}, "notes": ["The cut breaks no bond between nearest neighbours.", "The slab's two sides differ, so its energy and stress are their means, and any pair of numbers is in the order of the terminations.", "The slab is bare and stoichiometric. A learned potential (PET-OMat) chose its cut.", "The values leave out spin–orbit coupling.", "The remaining notes are on the crystal's structure and ground state.", "The ground state's two gaps alone don't show whether spin–orbit coupling has inverted the bands.", "Without spin–orbit coupling, the gap in r²SCAN+rVV10 of a compound of Pb, Bi or Po can be far wider than the real one, as it is in PbTe and Bi₂Te₃.", "With spin–orbit coupling a gap in r²SCAN+rVV10 is usually too narrow, unless the bands are inverted, so it needn't be nearer the real one than the gap without."], "caution": "Some of these results are doubtful; see the notes after them.", "values": {"mean_surface_energy_J_per_m2": null, "ionisation_energy_eV": null, "electron_affinity_eV": null}, "structure": {"cell": {"a": 4.096, "c": 58.049}, "sites": [["Bi", "3a", 0, 0, 0], ["Bi", "3a", 0, 0, 0.1028], ["Bi", "3a", 0, 0, 0.5035], ["In", "3a", 0, 0, 0.6023], ["Se", "3a", 0, 0, 0.1972], ["Se", "3a", 0, 0, 0.2994], ["Se", "3a", 0, 0, 0.4089], ["Se", "3a", 0, 0, 0.6936], ["Se", "3a", 0, 0, 0.803], ["Se", "3a", 0, 0, 0.9136]], "relaxed_in": "r²SCAN+rVV10", "starting_structure": "a calculated one from the Materials Project", "slab": {"atoms": 20, "thickness_A": 38.7, "surface_cell": {"a": 4.1, "b": 4.1, "gamma": 120.0}}}, "ground_state": {"method": "r²SCAN+rVV10", "program": "dft", "energy_above_hull_meV_per_atom": 4, "magnetic_order": "none"}, "notes_on_the_results": {"notes": ["As cut, the slab has an electric field inside, from a polar cut or from charge that passes between its sides, and it wasn't relaxed. Another termination of this face needn't have one. Such a field tilts a slab's levels, and makes its energy depend on its thickness. So its figures are unreliable, and none is given as a value."], "on_the_method": {"known_error": "None applies, since it gives no value."}}, "run_times": {"this_property": ["The learned potential PET-OMat, first guess at the structure, which DFT may not use (10 atoms): 8 s on 4 vCPUs (Intel Xeon).", "The learned potential PET-OMat, screening and relaxations of candidate slabs (at most 128 atoms, 14 faces): 5.3 min on 16 vCPUs (AMD EPYC).", "r²SCAN+rVV10 single point, 3 runs: from 13 s (10 atoms, 50 k-points) to 23 s (20 atoms, 25 k-points, cell with vacuum) on 4 vCPUs (AMD EPYC), summing to 58 s.", "r²SCAN+rVV10 single point with band energies, 2 runs (10 atoms, bands at 1 k-point): 7 s (25 k-points) and 10 s (64 k-points) on 4 vCPUs (AMD EPYC).", "HSE06 single point with band energies (10 atoms, 64 k-points, bands at 3 k-points): 75 s on 16 vCPUs (AMD EPYC).", "Together these used 1.9 vCPU-hours.", "These runs were for 2 cuts of its faces together."]}}